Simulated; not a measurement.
{"formula": "K2Nd(NO3)5·2H2O", "space_group": "Fdd2", "property": "surface energy and band edges", "of": {"face": "(1 1 0)", "termination": "O (out of O3H), with O at 0.36 Å, NO (out of NO2) at 1.19 Å, half a plane of N at 1.33 Å, O (out of NO2) at 1.51 Å, OH at 1.81 Å, O2H at 2.02 Å, K at 2.24 Å, NO2 at 2.50 Å, O2H (out of O3H) at 2.73 Å and O2H at 3.00 Å beneath it as cut"}, "method": {"name": "r²SCAN on a slab, with HSE06 for the band edges that are marked so", "program": "our DFT code", "known_error": "In our tests on ten faces, ionisation energies were on average 0.4 eV off in HSE06 and 0.8 in r²SCAN, and up to 1.1 and 1.7 too low (MgO), and seven faces' affinities 0.3 and 0.4 eV off on average, and up to 0.9 and 1.2; the surface energy is untested."}, "notes": ["The band edges are the crystal's own, and leave out the face's states in the gap.", "The cut isn't flat, but goes round some atoms.", "The cut breaks 13.6 K–O (2.78 to 3.34 Å) bonds per nm², besides 2.7 H···O (1.87 to 1.88 Å) hydrogen bonds, for the two new faces together.", "The band edges leave out the 4f levels of Nd, which may really lie in the gap and set the ionisation energy or the affinity.", "The slab is bare and stoichiometric. A learned potential (PET-OMat) chose its cut and starting positions, from which r²SCAN relaxed it, with its middle held. A reconstruction may have been missed.", "The remaining notes are on the crystal's structure and ground state.", "Nd is calculated as trivalent, with its 4f electrons held in the core, so their moment and levels are left out. Its PAW file is pslibrary's, regenerated with an added f projector that was set by agreement with VASP.", "The gap in r²SCAN is usually too narrow, but the 4f levels that are left out, above all Pr's and Tb's, can really lie inside a wide gap, and make the real one narrower still."], "caution": "Some of these results are doubtful; see the notes after them.", "values": {"surface_energy_J_per_m2": 0.19, "ionisation_energy_eV": 7.67, "electron_affinity_eV": 3.56, "ionisation_energy_hse06_eV": 8.67, "electron_affinity_hse06_eV": 3.07, "gap_at_face_eV": 3.7, "filled_surface_states_above_valence_top_eV": 0.41, "tensile_surface_stress_averaged_over_directions_N_per_m": 0.3, "outer_atoms_move_out_from_slab_middle_A": {"O": -0.8}}, "structure": {"cell": {"a": 11.202, "b": 21.241, "c": 12.25}, "sites": [["K", "16b", 0.057, 0.1019, 0], ["Nd", "8a", 0, 0, 0.5156], ["N", "8a", 0, 0, 0.7678], ["N", "16b", 0.0106, 0.24, 0.3253], ["N", "16b", 0.0571, 0.0742, 0.3084], ["H", "16b", 0.0364, 0.3543, 0.9734], ["H", "16b", 0.0651, 0.141, 0.5558], ["O", "8a", 0, 0, 0.8685], ["O", "16b", 0.012, 0.3777, 0.0379], ["O", "16b", 0.0294, 0.2114, 0.7775], ["O", "16b", 0.0437, 0.4549, 0.2141], ["O", "16b", 0.0487, 0.4394, 0.8373], ["O", "16b", 0.0667, 0.2999, 0.8566], ["O", "16b", 0.0772, 0.1019, 0.2222], ["O", "16b", 0.1172, 0.232, 0.3407], ["O", "16b", 0.1101, 0.3085, 0.6219]], "relaxed_in": "r²SCAN", "starting_structure": "a calculated one from the Materials Project", "slab": {"atoms": 290, "thickness_A": 24.8, "surface_cell": {"a": 12.01, "b": 12.25, "gamma": 90.0}}}, "ground_state": {"method": "r²SCAN", "program": "our DFT code", "energy_above_hull_meV_per_atom": 0, "magnetic_order_without_4f_moments": "none"}, "notes_on_the_results": {"notes": ["Relaxing moves O atoms by up to 1.5 Å, so the values are of a face that has rearranged, and may no longer end as it was cut."]}, "run_times": {"this_property": ["The learned potential PET-OMat, first guess at the structure, which DFT may not use (58 atoms): 28 s on 4 vCPUs (Intel Xeon).", "The learned potential PET-OMat, screening and relaxations of candidate slabs, 5 runs: from 4.3 min (at most 128 atoms, 1 face) to 16 min (at most 200 atoms, 6 faces) on 16 vCPUs (AMD EPYC), summing to 47 min.", "Our DFT code, r²SCAN relaxation in a fixed cell, 4 runs (4 k-points, cell with vacuum): from 28 s (58 atoms, 6 steps) to 3.9 min (290 atoms, 7 steps) on 16 vCPUs (AMD EPYC), summing to 7.4 min.", "Our DFT code, r²SCAN single point, 17 runs: from 15 s (58 atoms, 4 k-points, cell with vacuum) to 9.2 min (174 atoms, 35 k-points, cell with vacuum) on 16 vCPUs (AMD EPYC), summing to 38 min.", "Our DFT code, r²SCAN single point (58 atoms, 16 k-points): 19 s on 4 vCPUs (AMD EPYC).", "Our DFT code, r²SCAN single point with band energies, 2 runs (cell with vacuum): 2.3 min (116 atoms, 9 k-points, bands at 20 k-points) and 6.3 min (290 atoms, 4 k-points, bands at 12 k-points) on 16 vCPUs (AMD EPYC).", "Our DFT code, r²SCAN single point with band energies, 2 runs (58 atoms, bands at 1 k-point): 34 s (9 k-points) and 39 s (12 k-points) on 4 vCPUs (AMD EPYC).", "Our DFT code, HSE06 single point with band energies (58 atoms, 9 k-points, bands at 1 k-point): 3.5 min on 16 vCPUs (AMD EPYC).", "Our DFT code, HSE06 single point (174 atoms, 1 k-point, cell with vacuum): 32 min on 32 vCPUs (AMD EPYC).", "Our DFT code, HSE06 single point (58 atoms, 4 k-points, cell with vacuum): 13 min on 16 vCPUs (AMD EPYC).", "Together these used 48 vCPU-hours.", "These runs were for 5 cuts of its faces together."]}}